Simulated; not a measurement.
{"property": "binding energies and charge levels of a defect pair", "host": "β-Ga₂O₃", "formula": "Ga2O3", "space_group": "C2/m", "defect": "Ca on a site of Ga next to an interstitial Li", "symbol": "Ca_Ga–Li_i", "method": "The defects' values and the gaps are calculated by DFT, and not measured. The main ones are the hybrid HSE06's, with PBE0's and r²SCAN's beside them where those were obtained. The program is the DFT code, a plane-wave PAW code, at 420 eV, with one mean-value k-point in each supercell. In every functional the cell is held at r²SCAN's lattice, and the host's sites and the distances between them are r²SCAN's. At each charge r²SCAN relaxed many starts in the small cell (sites, bonds made or broken, spins and random moves), and the best of those in the main cell. HSE06 then relaxed the best few at the charges that might be stable, with further starts where a carrier might settle on one atom. PBE0, whose gap is wider, relaxed HSE06's lowest states again. Charged cells have Kumagai and Oba's correction (Phys. Rev. B 89, 195205), by our own code, with the static permittivity. Band edges are the perfect crystal's in the same functional, a hybrid's from a coarse mesh plus r²SCAN's change to a fine one, and they aren't shifted to the measured gap. As a check of the size, r²SCAN's lowest structures were relaxed again in the large cell. There is no spin–orbit coupling, dispersion term or vibrational energy. Each run's spin is collinear and fixed. Open shells with no net spin were tried only on dangling bonds in a covalent crystal, or where some moments had turned over by themselves. Holes on separate anions were mostly tried only with parallel spins, so their net spin is undecided.", "known_error": "Against 60 measured levels of pairs, most of them in Si and none a deep one in an oxide, this method's HSE06 missed by 0.09 eV on average and by at most 0.42, so close levels or spins may be in the wrong order, and 14 of the 60 came out metastable or at or beyond a band's edge. Against 18 measured binding energies HSE06 missed by 0.21 eV on average and by at most 0.74, nearly always binding too strongly. Other functionals' values weren't checked against measurements. Levels in wide-gap oxides and nitrides are probably less sure, since they move with the share of exact exchange. The large cell moved about 95% of r²SCAN's levels and bindings by 0.09 eV or less, though it tends to move a layered host's further. Searching 61 defects again, with three times the random moves, found a lower state in HSE06 for 5 of them, by 0.2 to 0.5 eV, and at 7 of 183 stable charges.", "definitions": "The two parts are nearest neighbours of their kinds of site, and an interstitial lies beside its partner or on an atom beside it. A binding energy is the separate parts' energy less the pair's, so it's positive where they attract. At a fixed charge the parts share it in the cheapest way that their counted states allow, which may leave a hole (h⁺) or an electron (e⁻) to the crystal. At a given Fermi level each has its own stable charge, and electrons come and go at that level. A neutral defect is the lowest of its neutral state and its charged ones with their carriers given to the crystal, at the band's edge or self-trapped. Each charge has the lowest sites, shape and spin that were found for it, so a level may join states on unlike sites. Levels are thermodynamic. Stable charges, structures and unlabelled values are HSE06's. A level at or just beyond an edge is of a localised state, and may lie inside the real gap, above all where HSE06's is too narrow. Another functional's values are for the same charges, from its own valence band, and may lie outside its own gap. They're left out where no such state was obtained in it, or its lowest isn't counted. A state isn't counted if a carrier has over 30% of its weight spread on the far half of the atoms, so shallow, hydrogen-like levels are missing, and such a donor or acceptor shows as charged across the gap. Nor is one in which the host breaks down at an extreme charge, by joining its anions with more holes than the parts bring or by further atoms leaving their sites, though most that have a milder charge's shape do count, as do most pairs with v_O at +2. Such states weren't searched in full. A state's energy is its cell's less the perfect cell's, with its electrons exchanged at the valence band's top and no reservoir for its atoms. Its nearest atoms are in Å from its middle. An atom's moment is the spin in its share of the cell, which can be a neighbour's dangling bond's. A small v is a vacancy.", "band_gap_eV": {"HSE06": 4.18, "PBE0": 4.9, "r2SCAN": 3.03}, "binding_energies": {"at_fixed_charge": [{"reaction": "Ca_Ga(0) + Li_i(+1) → Ca_Ga–Li_i(+1)", "binding_eV": {"HSE06": 0.31, "PBE0": 0.31, "r2SCAN": 0.29, "r2SCAN_in_the_large_cell": 0.32}}, {"reaction": "Ca_Ga(-1) + Li_i(+1) → Ca_Ga–Li_i(0)", "binding_eV": {"HSE06": 0.58, "PBE0": 0.58, "r2SCAN": 0.56, "r2SCAN_in_the_large_cell": 0.57}}], "by_fermi_level_in_HSE06": [{"fermi_level": "the host's own trapped hole's", "reaction": "Ca_Ga(+1) + Li_i(+1) + e⁻ → Ca_Ga–Li_i(+1)", "binding_eV": {"HSE06": 0.1}}, {"fermi_level": "mid-gap", "reaction": "Ca_Ga(-1) + Li_i(+1) → Ca_Ga–Li_i(0)", "binding_eV": {"HSE06": 0.58}}, {"fermi_level": "the conduction band's bottom", "reaction": "Ca_Ga(-1) + Li_i(+1) → Ca_Ga–Li_i(0)", "binding_eV": {"HSE06": 0.58}}], "between_neutral_defects_in_HSE06": {"binding_eV": {"HSE06": 4.0}, "with_their_carriers_in_the_crystal": ["Li_i(+1)"]}}, "stable_charges_in_HSE06": [1, 0], "charge_transition_levels": [{"transition": "(+1/0)", "above_valence_band_eV": {"HSE06": 0.5, "PBE0": 0.89, "r2SCAN": -0.07, "r2SCAN_in_the_large_cell": -0.04}, "below_conduction_band_in_HSE06_eV": 3.68}], "parts_alone": {"Ca_Ga": {"stable_charges_in_HSE06": [1, 0, -1], "charge_transition_levels": [{"transition": "(+1/0)", "above_valence_band_eV": {"HSE06": 0.45, "PBE0": 0.83, "r2SCAN": -0.67, "r2SCAN_in_the_large_cell": -0.66}, "below_conduction_band_in_HSE06_eV": 3.74}, {"transition": "(0/-1)", "above_valence_band_eV": {"HSE06": 0.77, "PBE0": 1.15, "r2SCAN": 0.2, "r2SCAN_in_the_large_cell": 0.21}, "below_conduction_band_in_HSE06_eV": 3.42}]}, "Li_i": {"stable_charges_in_HSE06": [1], "charge_transition_levels": []}}, "states": [{"method": "HSE06", "charge": 1, "stable_for_fermi_levels_eV": [0.0, 0.5], "net_spin_μB": 1, "structure": "One Li lies between the sites, with 4 O at 1.74 to 2.26 Å and 3 Ga at 2.34 to 2.54 Å. One Ca lies on a 6-fold site of Ga, with 6 O at 2.14 to 2.31 Å. Those two atoms are 3.83 Å apart. Its largest moments, in μB, are 0.85 on O.", "energy_eV": {"HSE06": 1758.086}, "of_which_Kumagai_Oba_correction_eV": 0.199, "nearest_atoms": ["Li -0.70 -1.62 0.75", "Ca 0.70 1.62 -0.75", "O -2.26 -1.39 1.48", "O 0.32 -0.19 0.46", "O 0.45 -2.94 0.36", "O 2.82 1.65 -0.42", "O -1.37 1.65 -1.61", "O -1.25 -1.44 -1.43", "O 0.83 -0.04 -2.32", "O 0.29 3.49 0.54", "O 0.82 3.35 -2.29", "Ga 0.88 -1.43 -0.95", "Ga -2.78 -1.39 -0.35", "Ga 0.94 -2.96 2.16"], "next_state_found": {"method": "HSE06", "higher_by_eV": {"HSE06": 0.04}, "net_spin_μB": 1, "structure": "One Li lies between the sites, with 3 O at 1.73 to 1.80 Å and 3 Ga at 2.37 to 2.47 Å. One Ca lies on a 6-fold site of Ga, with 6 O at 2.17 to 2.33 Å. Those two atoms are 3.86 Å apart. Its largest moments, in μB, are 0.64 on O and 0.31 on O."}}, {"method": "HSE06", "charge": 0, "stable_for_fermi_levels_eV": [0.5, 4.18], "net_spin_μB": 0, "structure": "One Li lies between the sites, with 3 O at 1.73 to 1.80 Å and 3 Ga at 2.36 to 2.50 Å. One Ca lies on a 6-fold site of Ga, with 6 O at 2.15 to 2.33 Å. Those two atoms are 3.88 Å apart.", "energy_eV": {"HSE06": 1758.585}, "of_which_Kumagai_Oba_correction_eV": 0, "nearest_atoms": ["Li -0.69 -1.64 0.78", "Ca 0.69 1.64 -0.78", "O -2.28 -1.41 1.43", "O 0.30 -0.20 0.42", "O 0.44 -2.96 0.32", "O 2.83 1.63 -0.49", "O 0.20 3.42 0.39", "O -1.37 1.62 -1.69", "O 0.81 3.33 -2.36", "O 0.82 -0.05 -2.37", "O -1.25 -1.46 -1.49", "Ga 0.85 -1.43 -0.99", "Ga -2.77 -1.40 -0.40", "Ga 0.95 -2.98 2.12", "Ga 0.89 0.10 2.12"], "next_state_found": {"method": "HSE06", "higher_by_eV": {"HSE06": 0.14}, "net_spin_μB": 0, "structure": "One Ca lies 0.45 Å from a 6-fold site of Ga, with 7 O at 2.08 to 2.87 Å and 1 Li at 2.38 Å. One Li lies between the sites, with 4 O at 1.78 to 2.20 Å, 1 Ga at 2.35 Å and 1 Ca at 2.38 Å. Those two atoms are 2.38 Å apart."}}], "search": {"charges_tried": [-2, -1, 0, 1, 2], "r2SCAN_relaxations_in_the_small_cell": 358, "r2SCAN_relaxations_in_the_main_cell": 27, "HSE06_relaxations": 19}, "host_crystal": {"lattice": "relaxed in r²SCAN", "primitive_cell_Å": ["0.0000 3.0389 0.0000", "-1.3883 0.0000 5.6397", "6.1273 -1.5195 0.0024"], "atoms_Å": ["Ga 0.7000 0.0000 1.6630", "Ga 4.0390 1.5195 3.9792", "Ga 3.9246 0.0000 1.0480", "Ga 0.8144 1.5195 4.5941", "O 1.1667 0.0000 3.4363", "O 3.5723 1.5195 2.2059", "O 2.0360 0.0000 0.3591", "O 2.7030 1.5195 5.2830", "O 5.0319 0.0000 4.2674", "O -0.2929 1.5195 1.3748"], "static_permittivity_in_r2SCAN_xx_yy_zz": [10.2, 10.4, 12.2], "supercells": {"small": {"atoms": 80, "nearest_image_Å": 9.5}, "main": {"atoms": 170, "nearest_image_Å": 12.6, "matrix": [[-2, -2, -1], [-4, 1, 0], [1, -1, -2]], "k_point": [0.23, -0.188, -0.083]}, "large": {"atoms": 340, "nearest_image_Å": 16.3}}}, "notes_on_the_results": {"notes_with_values_in_HSE06_unless_they_name_another_method": ["In HSE06 the host traps a hole by itself, 0.24 eV from the band's edge, so a further one that a defect holds no more than 0.05 eV deeper isn't counted."]}, "run_times": ["search of many r²SCAN relaxations, four at a time, in the small cell, 8 runs (80 to 81 atoms): 633 to 2,303 s each on 16 vCPUs (AMD EPYC).", "r²SCAN relaxation, in the main cell, 28 runs: 52 to 392 s each on 8 vCPUs (AMD EPYC, Intel Xeon).", "HSE06 band edges, in the primitive cell (10 atoms): 16 s on 32 vCPUs (AMD EPYC).", "r²SCAN band edges, in the primitive cell, 2 runs (10 atoms): 4 to 44 s each on 32 vCPUs (AMD EPYC).", "HSE06 relaxation, in the main cell, 20 runs: 6 to 28 s each on one H100.", "r²SCAN relaxation, in the large cell: 58 s on 32 vCPUs (AMD EPYC).", "r²SCAN relaxation, in the large cell, 3 runs: 7 to 17 s each on one H100.", "PBE0 relaxation, in the main cell, 4 runs: 6 to 12 s each on one H100.", "PBE0 band edges, in the primitive cell (10 atoms): 13 s on 32 vCPUs (AMD EPYC)."]}